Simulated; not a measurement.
{"series": "Capture at the levels of P_Ge–P_Si in SiGe, ordered as zinc blende (the real alloy is random)", "what_changes": "the charge", "about": "These values are gathered from the members' own records, and the series may have further members that aren't given here. A pair of members is compared in the methods that have both. The methods disagree on it if two put it in opposite orders, each by more than any stated margin, and it's otherwise too close to tell if one is within that margin. Signs are counted likewise. A percentage is null where the mean size is within the margin. Agreement between methods doesn't show that they're right.", "quantities": [{"quantity": "the level above the valence band, in eV", "methods_and_checks": ["DFT, in supercells of 120 to 224 sites, with the screened hybrid HSE06, r²SCAN with 1/ε∞ of exact exchange (DD-r²SCAN), the middle-range hybrid HISS and plain r²SCAN. Each has its own band edges and its own curves, along the line between the two charges' minima. A small v is a vacancy. HSE06's levels passed their lab check, missing 55 measured ones, mostly in Si, Ge and GaN, by 0.13 eV on average (10% of the gap), while HISS's and r²SCAN's failed it. HSE06's differences within a host missed by 0.14 eV, nearly their own mean size, its only three in oxides were about 0.4 eV too shallow, and no gate oxide or silicon nitride was checked."], "members": [{"member": "(+2/+1)", "note": "Its own record has further notes. The search for starts, in HSE06 or r²SCAN, met a state well under its own lowest P_Ge–P_Si(+2), at this charge or another, in which the host had rearranged further or another defect had formed. That state wasn't taken as a start.", "HSE06": 0.31, "DD-r²SCAN": 0.2, "HISS": 0.45, "r²SCAN": 0.04}, {"member": "(+1/0)", "HSE06": 0.52, "DD-r²SCAN": 0.51, "HISS": 0.68, "r²SCAN": 0.34}], "agreement": {"margin": 0.03, "all methods": {"on_each_member's_sign": {"agree": 2, "disagree": 0}, "on_each_pair's_order": {"disagree": 0}}, "DD-r²SCAN against HSE06": {"on_each_member's_sign": {"agree": 2, "disagree": 0}, "on_each_pair's_order": {"disagree": 0}, "mean_difference": -0.06, "mean_absolute_difference_as_percent_of_the_mean_size": 14.5, "mean_absolute_difference_in_changes_between_members_as_percent_of_their_mean_size": 47.6}, "HISS against HSE06": {"on_each_member's_sign": {"agree": 2, "disagree": 0}, "on_each_pair's_order": {"disagree": 0}, "mean_difference": 0.15, "mean_absolute_difference_as_percent_of_the_mean_size": 36.1, "mean_absolute_difference_in_changes_between_members_as_percent_of_their_mean_size": 9.5}, "r²SCAN against HSE06": {"on_each_member's_sign": {"agree": 2, "disagree": 0}, "on_each_pair's_order": {"disagree": 0}, "mean_difference": -0.225, "mean_absolute_difference_as_percent_of_the_mean_size": 54.2, "mean_absolute_difference_in_changes_between_members_as_percent_of_their_mean_size": 42.9}}}, {"quantity": "the mean of the two charges' relaxation energies, in eV", "methods_and_checks": ["DFT, in supercells of 120 to 224 sites, with the screened hybrid HSE06, r²SCAN with 1/ε∞ of exact exchange (DD-r²SCAN), the middle-range hybrid HISS and plain r²SCAN. Each has its own band edges and its own curves, along the line between the two charges' minima. A small v is a vacancy. These missed their lab check: 20 in HSE06, mostly in GaN, were too large by 0.17 eV on average (53% of their mean), as an offset and not a factor, though changes within a host were good to 28%."], "members": [{"member": "(+2/+1)", "note": "Its own record has further notes.", "HSE06": 0.4, "DD-r²SCAN": 0.4, "HISS": 0.5, "r²SCAN": 0.34}, {"member": "(+1/0)", "HSE06": 0.2, "HISS": 0.24, "r²SCAN": 0.16}]}, {"quantity": "the classical barrier to capturing a hole, in eV, where the level is in the gap and the curves give one under 2.5", "methods_and_checks": ["DFT, in supercells of 120 to 224 sites, with the screened hybrid HSE06, r²SCAN with 1/ε∞ of exact exchange (DD-r²SCAN), the middle-range hybrid HISS and plain r²SCAN. Each has its own band edges and its own curves, along the line between the two charges' minima. A small v is a vacancy. These missed their lab check: half of 16 in HSE06 were 0.12 to 2.3 eV where the measured activation energy is under 0.09, so a high one doesn't show that the real capture is slow."], "members": [{"member": "(+2/+1)", "note": "Its own record has further notes.", "HSE06": 0.01, "DD-r²SCAN": 0.03, "HISS": 0.01, "r²SCAN": 0.08}, {"member": "(+1/0)", "note": "HSE06's and DD-r²SCAN's rest on an extended curve.", "r²SCAN": 0.05}]}]}